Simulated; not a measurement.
{"formula": "La5Pd2Ge5", "space_group": "C2/m", "property": "electric field gradients and quadrupole couplings", "method": {"name": "r²SCAN", "program": "our DFT code", "known_error": "In our tests on 74 crystals, 83 quadrupole couplings of various elements lay typically 10% from the measured ones, and within 25% four times in five, though small ones can be far off."}, "notes": ["The gradients are for atoms at rest. Vzz is the tensor's principal value of largest size. A coupling is the size of eQVzz/h, for the isotope's tabulated quadrupole moment Q (Stone, IAEA, INDC(NDS)-0833, 2021). A site's number counts its element's sites in the structure's order.", "The gradient at Pd is what is left of large parts that cancel. In our repeats of gradients over 0.3 × 10²¹ V/m² that passed our other checks, our DFT code's and VASP's sizes differed by over a quarter at 3 of 36 sites of Pd and 12 of 55 of Pt."], "caution": "Some of these results are doubtful; see the notes after them.", "structure": {"cell": {"a": 15.802, "b": 4.439, "c": 11.574, "beta": 131.41}, "sites": [["La", "2a", 0, 0, 0], ["La", "4i", 0.1122, 0, 0.4186], ["La", "4i", 0.1943, 0, 0.818], ["Pd", "4i", 0.3564, 0, 0.7446], ["Ge", "2d", 0, 0.5, 0.5], ["Ge", "4i", 0.254, 0, 0.3135], ["Ge", "4i", 0.4408, 0, 0.1603]], "relaxed_in": "r²SCAN", "starting_structure": "a calculated one from the Alexandria database"}, "values": {"sites": {"La1": {"Vzz_1e21_V_per_m2": 6.81, "asymmetry": 0.79, "Vzz_axis": "at 89° to its shortest bond (to Pd)", "isotope": "139La", "quadrupole_coupling_size_MHz": 33.9, "highest_NQR_line_MHz": 6.78}, "La2": {"Vzz_1e21_V_per_m2": 6.74, "asymmetry": 0.15, "Vzz_axis": "at 55° to its shortest bond (to Pd)", "isotope": "139La", "quadrupole_coupling_size_MHz": 33.6, "highest_NQR_line_MHz": 7.18}, "La3": {"Vzz_1e21_V_per_m2": 14.3, "asymmetry": 0.33, "Vzz_axis": "towards a neighbouring Ge", "isotope": "139La", "quadrupole_coupling_size_MHz": 71.4, "highest_NQR_line_MHz": 15.1}, "Pd": {"Vzz_1e21_V_per_m2": 18.1, "asymmetry": 0.12, "isotope": "105Pd", "quadrupole_coupling_size_MHz": 289, "highest_NQR_line_MHz": 86.5}, "Ge1": {"Vzz_1e21_V_per_m2": -18.5, "asymmetry": 0.32, "isotope": "73Ge", "quadrupole_coupling_size_MHz": 87.5, "highest_NQR_line_MHz": 14.5}, "Ge2": {"Vzz_1e21_V_per_m2": 8.73, "asymmetry": 0.95, "isotope": "73Ge", "quadrupole_coupling_size_MHz": 41.4, "highest_NQR_line_MHz": 6.37}, "Ge3": {"Vzz_1e21_V_per_m2": 10.5, "asymmetry": 0.03, "isotope": "73Ge", "quadrupole_coupling_size_MHz": 49.8, "highest_NQR_line_MHz": 8.3}}}, "ground_state": {"method": "r²SCAN", "program": "our DFT code", "energy_above_hull_meV_per_atom": 83, "magnetic_order": "none"}, "notes_on_the_results": {"notes": ["At Pd, Ge1, Ge2 and Ge3, a coarser mesh of k-points may change the gradient by up to a quarter, or by 0.04 × 10²¹ V/m² where it is small.", "Where the asymmetry is near 1, Vzz's sign and axis say little."]}, "run_times": {"this_property": ["Our DFT code, r²SCAN single point with electric field gradients, 2 runs (12 atoms): 15 s (375 k-points) and 20 s (640 k-points) on 16 vCPUs (AMD EPYC)."]}}